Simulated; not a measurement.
{"formula": "YVO4", "space_group": "I4_1/a", "property": "Seebeck coefficient against doping and temperature", "of": {"carriers": "electrons"}, "method": {"name": "Boltzmann equation at a constant relaxation time, on HSE06's bands with spin–orbit coupling, as our own script fitted them to its levels and r²SCAN's", "program": "The DFT code and BoltzTraP2 26.3.1"}, "notes": ["BoltzTraP2 interpolated the bands from 152 k-points that symmetry leaves distinct, and misses further points near the edges by about 1 meV.", "Each mass is that of one parabolic band with as many electrons and the same conductivity or Seebeck coefficient.", "The values without an axis are for grains of all orientations side by side.", "While one sign of carrier conducts, the coefficient depends on how the relaxation time changes with energy, and not on its length. The second set of values has scattering in proportion to the density of states, which in doped crystals missed measurements by more, nearly always falling short, and sometimes had the wrong sign.", "Doping only moves the Fermi level in the static crystal's bands, which is crude at 10²¹ per cm³. Phonon drag and polarons are left out, and whether the crystal can be so doped or so heated isn't calculated.", "The remaining notes are on the crystal's structure and ground state.", "A real form can lie above another if it is made at high pressure or temperature. DFT can also misrank two forms, as r²SCAN puts rutile above anatase, and hcp Co above bcc.", "In our tests on thirteen oxides of pentavalent V, the gap in r²SCAN was from 13% narrower than the measured one to 30% wider, and more often wider."], "caution": "Some of these results are doubtful; see the notes after them.", "structure": {"origin_choice": 2, "cell": {"a": 5.028, "c": 11.203}, "sites": [["Y", "4a", 0, 0.25, 0.125], ["V", "4b", 0, 0.25, 0.625], ["O", "16f", 0.1446, 0.0034, 0.2946]], "relaxed_in": "r²SCAN", "starting_structure": "a calculated one from the Materials Project"}, "values": {"net_doping_per_cm3": [1e+18, 1e+19, 1e+20, 1e+21], "seebeck_coefficient_microvolt_per_K": {"300 K": [-726, -528, -332, -158], "600 K": [-820, -621, -423, -230], "900 K": [-855, -657, -459, -261]}, "seebeck_coefficient_with_scattering_by_density_of_states_microvolt_per_K": {"300 K": [-652, -454, -261, -87], "600 K": [-756, -557, -360, -173], "900 K": [-811, -613, -415, -222]}, "seebeck_coefficient_by_axis_microvolt_per_K": {"a": {"300 K": [-725, -527, -331, -157], "600 K": [-819, -621, -423, -230], "900 K": [-854, -656, -458, -260]}, "c": {"300 K": [-740, -542, -347, -170], "600 K": [-829, -631, -433, -238], "900 K": [-870, -672, -474, -277]}}, "conductivity_over_relaxation_time_1e18_per_ohm_m_s": {"300 K": [0.0083, 0.083, 0.82, 7.7], "600 K": [0.0065, 0.065, 0.64, 6.1], "900 K": [0.0052, 0.052, 0.51, 4.9]}, "conductivity_over_relaxation_time_by_axis_1e18_per_ohm_m_s": {"a": {"300 K": [0.012, 0.12, 1.2, 11], "600 K": [0.0091, 0.091, 0.9, 8.5], "900 K": [0.0072, 0.072, 0.72, 6.9]}, "c": {"300 K": [0.0014, 0.014, 0.14, 1.4], "600 K": [0.0012, 0.012, 0.12, 1.2], "900 K": [0.001, 0.01, 0.1, 1.0]}}, "fermi_level_above_the_conduction_band_bottom_eV": {"300 K": [-0.15, -0.09, -0.03, 0.05], "600 K": [-0.37, -0.25, -0.13, 0.0], "900 K": [-0.61, -0.43, -0.25, -0.06]}, "conductivity_mass_in_electron_masses": {"300 K": [3.4, 3.4, 3.4, 3.7], "600 K": [4.4, 4.4, 4.4, 4.6], "900 K": [5.5, 5.5, 5.5, 5.7]}, "seebeck_mass_in_electron_masses": {"300 K": [6.1, 6.1, 6.1, 6.6], "600 K": [6.2, 6.2, 6.2, 6.2], "900 K": [5.5, 5.5, 5.5, 5.3]}, "highest_power_factor_over_relaxation_time_1e10_W_per_m_K2_s": {"300 K": 19, "600 K": 32, "900 K": 34}, "doping_at_that_power_factor_per_cm3": {"300 K": 1e+21, "600 K": 1e+21, "900 K": 1e+21}, "seebeck_coefficient_at_that_power_factor_microvolt_per_K": {"300 K": -158, "600 K": -230, "900 K": -261}, "gap_of_these_bands_eV": 4.4}, "ground_state": {"method": "r²SCAN", "program": "dft", "energy_above_hull_meV_per_atom": 24, "magnetic_order": "none"}, "notes_on_the_results": {"notes": ["The bands are r²SCAN's, corrected by a fit to HSE06's own levels at 42 k-points. Near the edges the fit misses a point that is left out of it by about 3 meV, on average.", "The bands have a gap of 4.40 eV, against a gap of 3.17 eV in r²SCAN with spin–orbit coupling.", "Within 0.3 eV of their bottom, the conduction bands have minima at Γ (one valley), at the zone-boundary point k = (0, 0, 1) (one valley, 0.02 eV higher) and at a point near k = (0.54, 0.39, 0) (one valley, 0.10 eV higher). Here k is in the reciprocal axes of the conventional cell. Valleys with a barrier of under 15 meV between them count as one.", "The highest power factor is sought among the dopings of 10¹⁷ to 10²¹ per cm³ that give the coefficient the carriers' own sign, and leave the Fermi level within 0.5 eV of the gap. At 300, 600 and 900 K it is still rising at one of those limits.", "The remaining notes are on the crystal's structure and ground state.", "The crystal lies 24 meV per atom above another structure of this formula, a measured one (COD 9009764) in space group I4_1/amd."], "on_the_method": {"known_error": "In our only tests with gaps over 1 eV in r²SCAN, on three oxides and TiCoSb, whose gaps reach 2.2 eV, it fell short of all 14 measured coefficients, typically by a third."}}, "run_times": {"this_property": ["r²SCAN+SOC single point with band energies, 4 runs (12 atoms, 75 k-points): from 7 s (bands at 8 k-points) to 24 s (bands at 115 k-points) on 16 vCPUs, summing to 49 s.", "Gaussian-process model of a hybrid's correction to the bands, 3 runs: 1 to 2 s each on 4 vCPUs (AMD EPYC), summing to 4 s.", "HSE06+SOC single point with band energies, 2 runs (12 atoms, 32 k-points, light settings): 59 s (bands at 15 k-points) and 63 s (bands at 19 k-points) on 16 vCPUs (AMD EPYC).", "BoltzTraP2, band interpolation and Boltzmann transport (12 atoms, 11 bands, 152 irreducible k-points): 5 s on 4 vCPUs (AMD EPYC).", "BoltzTraP2, band interpolation and search for valleys (12 atoms, 11 bands, 152 irreducible k-points): 3 s on 4 vCPUs (AMD EPYC).", "Together these used 46 vCPU-minutes."]}}